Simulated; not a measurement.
{"formula": "HgAl2Se4", "space_group": "I-4", "property": "point defect", "of": {"defect": "Mg on Al's site", "site": ["Al", "2c", 0, 0.5, 0.25]}, "method": {"name": "r²SCAN supercell at one k-point, searched from several starting structures in PBEsol, corrected for its size, and set against HSE06's band edges", "program": "VASP 6.6.1, with our DFT code for the band edges and the permittivity, and pydefect 0.10.1 for the correction", "known_error": "Twenty-four acceptors' levels were 0.26 eV from measured ones on average, and mostly too deep, and localised holes were up to 0.8 eV too deep; formation energies were 0.5 eV off for Schottky and Frenkel pairs, nearly all in halides, and a like calculation of neutral oxygen vacancies was 0.8 eV off."}, "notes": ["This Mg has no valence electron left to give once the defect's charge is −1, so at +3 the further holes are on the host's atoms. Only the nearest neighbours are listed, so longer bonds may be left out. HSE06 often makes so wide a gap too narrow, by a few tenths of an eV or, in the widest, by over 2 eV, so levels may lie further from one edge or both than is given, and one just inside the true gap may be missed. The edges' error also passes into the formation energies of charged states, and of those with a shallow or localised carrier.", "The remaining notes are on the crystal's structure and ground state.", "The gap in r²SCAN is typically 20 to 30% too narrow, by our tests.", "With spin–orbit coupling a gap in r²SCAN is usually too narrow, so it needn't be nearer the real one than the gap without."], "caution": "Some of these results are doubtful; see the notes after them.", "values": {"host_band_gap_eV": 2.41, "stable_charges": [3, 0, -1], "transition_levels": [{"charges": "+3/0", "above_valence_band_eV": null, "below_conduction_band_eV": null}, {"charges": "0/-1", "above_valence_band_eV": 0.66, "below_conduction_band_eV": 1.75, "kind": "hole localised at the defect"}], "formation_energy_with_fermi_level_at_valence_band_top_eV": {"+3": 0.96, "+1": 1.36, "0": 1.17, "-1": 1.83}, "formation_energy_with_fermi_level_in_mid_gap_eV": 0.62, "growth_for_these_energies": {"favours_the_defect": "most", "chemical_potentials_from_elements_at_0_K_eV": {"Mg": -2.91, "Al": -2.59}, "in_equilibrium_with": ["solid HgSe from the Materials Project", "solid MgSe from the Materials Project", "solid MgSe₂ from the Materials Project"]}, "unpaired_electrons": {"+3": 0, "0": 1, "-1": 0}, "capture_of_a_carrier": {"charge_before": 0, "captures": "electron", "zero_phonon_line_eV": 1.75, "relaxation_energy_eV": 0.64, "mean_phonon_energy_meV": 23, "huang_rhys_factor": 27.6, "classical_barrier_to_nonradiative_capture_eV": 0.49, "emission_peak_if_radiative_eV": 1.11, "emission_width_at_300_K_eV": 0.44}}, "structure": {"cell": {"a": 5.811, "c": 10.819}, "sites": [["Hg", "2a", 0, 0, 0], ["Al", "2b", 0, 0, 0.5], ["Al", "2c", 0, 0.5, 0.25], ["Se", "8g", 0.2279, 0.2307, 0.6377]], "relaxed_in": "r²SCAN", "starting_structure": "a measured one from the Crystallography Open Database"}, "ground_state": {"method": "r²SCAN", "program": "our DFT code", "energy_above_hull_meV_per_atom": 0, "magnetic_order": "none"}, "notes_on_the_results": {"notes": ["Charges from +3 to −1 were calculated, in a supercell of 56 atoms whose images lie 11.6 Å apart. There, at one mean-value k-point, away from Γ, VASP relaxed 21 defect structures with PBEsol, and then, with r²SCAN, the best at each charge that the defect held. A relaxation stops, often at its first step in the second functional, once it is predicted to gain under 4 meV more in the first or 8 meV in the second, and that gain is counted. One that runs out of steps may have up to 50 meV left. The size correction (after Kumagai and Oba) uses a static permittivity of 10.0 to 11.5 by axis. Of two sites it is on the one that is lowest at a charge of −1, by 0.02 eV in PBEsol. Its other charges were started only there, and on another site its levels may differ.", "Aligned by the mean electrostatic potential, HSE06's valence-band top lies 0.31 eV below r²SCAN's, and its conduction-band bottom 0.17 eV above r²SCAN's, whose gap is 1.93 eV with the supercell's settings. These values leave out spin–orbit coupling, which narrows the ground state's gap by 0.12 eV. Unless it is said below, a deep level stays put while those edges move, so its depth changes by that edge's shift.", "The level (+3/0) isn't settled, since if the localised hole comes out too deep, it comes out too near the valence band. The crossing (+3/−1) doesn't depend on that, and lies 0.22 eV above the valence-band top. At the level (0/−1) the hole is localised on a single Se (one with 1 Al, 1 Hg and 1 Mg neighbours). Its energy is taken from the orbital that it empties, in the distorted cell with that orbital filled, since r²SCAN would spread it out, and moves with the valence-band top from r²SCAN to HSE06.", "At a charge of −1, it has 4 Se at 2.55 Å, where Al had 4 Se at 2.40 Å. At a charge of +3, it has 3 Se at 2.47 to 2.60 Å, where Al had 4 Se at 2.40 Å (of which 1 Se is now 3.55 Å away), and lies 1.1 Å off the site, and one Se atom has moved 1.8 Å off its site, and two Se have formed a bond of 2.37 Å. At a charge of 0 the defect has the localised hole. 67% of its orbital is on one Se, with 12% on another Se nearby. The first Se's bond to Al, of 2.35 Å, lengthens by 0.06 Å, its bond to Mg, of 2.55 Å, lengthens by 0.04 Å, and its bond to Hg, of 2.63 Å, lengthens by 0.20 Å. The Se moves 0.45 Å relative to those neighbours.", "At a charge of +1 it or the atoms near it can rearrange, but the best such structure that was found misses being stable by 0.26 eV where it comes nearest: it has 4 Se at 2.51 to 2.69 Å, where Al had 4 Se at 2.40 Å, and lies 0.3 Å off the site, and one Se atom has moved 1.1 Å off its site, and two Se have formed a bond of 2.41 Å.", "At a charge of 0 the defect can capture an electron from the conduction-band bottom, which frees 1.75 eV. The atoms then move, by 7.9 amu^½ Å in mass-weighted distance, and give 0.64 eV to phonons, so the emission peaks at 1.11 eV. Of that relaxation, 0.13 eV is the correction for the cell's size, mostly for the ions' polarisation beyond it. The motion and its forces are only those within the cell. By the forces that set off that motion, the phonons' mean energy is 23 meV, and so the Huang–Rhys factor is 28. That makes the band 0.29 eV wide at half its height in the cold, and 0.44 eV at 300 K. The two states' parabolas cross 0.49 eV up, which is the classical barrier to capture without light. Any error in HSE06's gap passes into these energies. Stiff modes rule the phonons' mean energy, so the Huang–Rhys factor is a lower bound. In our tests in GaN, this method's emission peaks were 0.15 to 0.9 eV too low.", "By this method a hole also traps itself in the perfect crystal, by 0.24 eV, so no more than the rest of its depth binds it to the defect.", "These numbers aren't settled, and are only for information. Counted from the valence-band top, the runs put the level (+3/0) at 0.07 eV.", "With the Fermi level less than 0.58 eV below the conduction-band bottom its energy is below zero, so it would form until it had pushed the Fermi level back.", "The remaining notes are on the crystal's structure and ground state.", "Learned potentials relaxed some other structures of this formula and put them higher, and DFT didn't calculate them, so one may still be lower."]}, "run_times": {"this_property": ["Our DFT code, r²SCAN single point (7 atoms, 4×4×4 k-mesh): 8 s on 4 vCPUs (Intel Xeon).", "Our DFT code, HSE06 single point with band energies (7 atoms, 4×4×4 k-mesh, bands at 1 k-point): 36 s on 16 vCPUs (Intel Xeon).", "Our DFT code, r²SCAN single point with band energies (7 atoms, 5×5×5 k-mesh, bands at 4 k-points): 9 s on 4 vCPUs (Intel Xeon).", "Our DFT code, r²SCAN DFPT Γ-point phonons, permittivity and Born charges with their ground state (7 atoms, 75 k-points, 7×7×7 k-mesh for the density and further k-points of its own for the field's response): 49 s on 16 vCPUs (AMD EPYC).", "pydefect, finite-size charge corrections, 28 runs: 2 to 5 s each on 4 vCPUs (AMD EPYC), summing to 66 s.", "Its runs, timed or not, include those on the perfect crystal, and any on an element, but not those behind its hull of competing phases."]}}